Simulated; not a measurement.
{"formula": "Y2Pt3GaAl4", "space_group": "P-4m2", "property": "optical response and colour of a metal", "method": {"name": "r²SCAN", "program": "dft", "known_error": "In our tests on 21 metals, its reflectance near 633 nm missed the measured one by 4 percentage points in the median, but by 19 to 28 in copper, TiN and AuAl₂, and in an earlier test by 38 in VN."}, "notes": ["The spectrum is that of independent particles, without local fields or spin–orbit coupling. The free electrons' damping isn't calculated, but taken as 0.1 eV. The transitions between bands are smeared by 0.1 eV, and their lifetimes, which would smooth peaks and dips, are left out.", "A reflectance is a flat surface's at normal incidence, and the colour is that of its mirror reflection in daylight. They and ε are means over polarisations. The film is free-standing and has that mean ε, and the sunlight is AM1.5G. The sphere is far smaller than the wavelength, and a value for a range is a mean over photon energy.", "The lowest plasmon is taken as the first energy at which ε₁ rises through zero with an ε₂ under 2, or under 5 if that zero is sharp. The strongest peak of energy loss can lie far higher. Over 8 eV ε₁ often grazes zero, so the plasmon can be many eV wide, and another zero could have counted. Its energy hasn't been tested against measurement."], "structure": {"cell": {"a": 4.173, "c": 10.581}, "sites": [["Y", "2g", 0, 0.5, 0.2514], ["Pt", "1a", 0, 0, 0], ["Pt", "2g", 0, 0.5, 0.6328], ["Ga", "1b", 0.5, 0.5, 0], ["Al", "1c", 0.5, 0.5, 0.5], ["Al", "1d", 0, 0, 0.5], ["Al", "2g", 0, 0.5, 0.8624]], "relaxed_in": "r²SCAN", "starting_structure": "a calculated one from the Alexandria database"}, "values": {"unscreened_plasma_energy_of_free_electrons_eV": 4.93, "least_unscreened_plasma_energy_over_polarisations_eV": 3.04, "polarisation_of_plasmon_and_onset": "across c", "lowest_plasmon_eV": 15.36, "interband_onset_eV": null, "reflectance_percent": {"450 nm": 46, "550 nm": 54, "633 nm": 66, "650 nm": 67}, "permittivity_at_633_nm": {"ε1": -10, "ε2": 14}, "interband_ε2": {"0.5 eV": 69, "0.75 eV": 47, "1 eV": 32, "1.25 eV": 19, "1.5 eV": 20, "2 eV": 13, "3 eV": 9.0, "5 eV": 8.1}, "plasmonic_quality_−ε1/ε2_at_633_nm": 0.72, "colour_CIELAB": {"L*": 79, "a*": 4, "b*": 10, "C*": 11}, "sunlight_absorbed_by_an_opaque_piece_percent": 36, "daylight_through_a_10_nm_film_percent": 35, "width_of_hyperbolic_range_eV": 0.0, "absorption_of_a_small_sphere_in_water_um2_per_um3": {"400 to 700 nm": 23, "700 to 1350 nm": 5.2}, "mean_interband_ε2_from_800_to_2500_nm": 35}, "ground_state": {"method": "r²SCAN", "program": "dft", "energy_above_hull_meV_per_atom": 47, "magnetic_order": "none"}, "notes_on_the_results": {"notes": ["The free electrons' plasma energy is 4.93 eV (5.6 across c and 3.0 along c). The plasmon is given for light polarised across c, where the crystal conducts best. That polarisation's ε₁ first rises through zero at 3.30 eV, but with an ε₂ of 8.1 that is too damped to count as a plasmon. The lowest zero that is sharp, or has little loss, is the plasmon at 15.36 eV.", "For light polarised across c, the ε₂ of the transitions between bands is already over 1 at 0.3 eV, the lowest energy that is looked at, so no onset is given. A clear window, in which it stays under 1 just above the plasmon, is looked for only where the plasmon lies under 5 eV.", "The absorption of a small sphere of it in water has no strong, clear peak between 0.5 and 5 eV, but rises to 60 μm² per μm³ by 5 eV. The sphere's plasmon needs ε₁ near −3.5 and a small ε₂.", "From 2.75 eV to 3.30 eV, ε₁ is negative for one polarisation and positive for another, and that is the widest of several such stretches. But to count as hyperbolic it has to be larger in size than ε₂ in both, and no such range is 0.05 eV wide. Within that stretch it comes nearest at 3.13 eV, where ε is −1.0 + 8.4i across c and 1.1 + 9.7i along c."]}, "run_times": {"this_property": ["r²SCAN single point with independent-particle optics (10 atoms, 324 k-points, 162-point k-mesh for the optics, 133 bands, k·p interpolation between the k-points): 81 s on 4 vCPUs (AMD EPYC)."]}}